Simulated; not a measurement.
{"formula": "BaSn2O3", "space_group": "Pnna", "property": "spin–orbit splittings at the band edges", "method": {"name": "r²SCAN with spin–orbit coupling", "program": "dft", "known_error": "In our tests on 11 semiconductors with no atom heavier than tellurium, r²SCAN's split-off energies were typically 5% under the measured ones (in Carrier and Wei, arXiv:cond-mat/0403409), while its gaps are usually too narrow, and its spin splittings have had only one test against measurement (Sakano et al., arXiv:1205.3005)."}, "notes": ["The bands, and so the gap, were made self-consistent with spin–orbit coupling, with no atom moved.", "The crystal has an inversion, which with time reversal keeps every level twofold, so no band's spins are split.", "Coordinates of k are in the reciprocal axes of the conventional cell.", "The remaining notes are on the crystal's structure and ground state.", "The gap in r²SCAN is typically 20 to 30% too narrow, by our tests."], "caution": "The crystal's structure or ground state is in some doubt; see the notes after the results.", "values": {"r²SCAN_gap_without_the_coupling_eV": 1.13, "r²SCAN_gap_with_the_coupling_eV": 1.12, "valence_top_at": "near k = (0, 0, 0.19)", "conduction_bottom_at": "zone-boundary point k = (0, 0.5, 0.5)", "valence_spin_splitting_meV": 0, "valence_spin_splitting_coefficient_α_eV_Å": 0, "conduction_spin_splitting_meV": 0, "conduction_spin_splitting_coefficient_α_eV_Å": 0}, "structure": {"cell": {"a": 11.06, "b": 8.102, "c": 5.609}, "sites": [["Ba", "4d", 0.2363, 0.25, 0.25], ["Sn", "8e", 0.0738, 0.0062, 0.744], ["O", "4d", 0.6259, 0.25, 0.25], ["O", "8e", 0.1045, 0.5218, 0.1219]], "relaxed_in": "r²SCAN", "starting_structure": "a calculated one from the Open Quantum Materials Database"}, "ground_state": {"method": "r²SCAN", "program": "dft", "energy_above_hull_meV_per_atom": 101, "magnetic_order": "none"}, "notes_on_the_results": {"notes": ["Without the coupling, neither edge is a threefold level that lies clear of the other bands, so no split-off energy is given.", "The remaining notes are on the crystal's structure and ground state.", "Another structure of this formula, one from OQMD in space group C2/c, lies 17 meV per atom below the crystal."]}, "run_times": {"this_property": ["r²SCAN+SOC single point with band energies (24 atoms, 16 k-points, with a search for the band edges over many further k-points): 29 s on 16 vCPUs (AMD EPYC)."]}}